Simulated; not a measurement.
{"formula": "ErRh3B", "space_group": "Pm-3m", "property": "optical response and colour of a metal", "method": {"name": "r²SCAN", "program": "our DFT code", "known_error": "In our tests on 21 metals, its reflectance near 633 nm missed the measured one by 4 percentage points in the median, but by 19 to 28 in copper, TiN and AuAl₂, and in an earlier test by 38 in VN."}, "notes": ["The spectrum is that of independent particles, without local fields or spin–orbit coupling. The free electrons' damping isn't calculated, but taken as 0.1 eV. The transitions between bands are smeared by 0.1 eV, and their lifetimes, which would smooth peaks and dips, are left out.", "A reflectance is a flat surface's at normal incidence, and the colour is that of its mirror reflection in daylight. They and ε are means over polarisations. The film is free-standing and has that mean ε, and the sunlight is AM1.5G. The sphere is far smaller than the wavelength, and a value for a range is a mean over photon energy.", "These are the figures of the magnetic order that is given, and can change much with that order. The plasma energy and colour can be far off if the moments are false. The 4f electrons of Er are held in the core, so every transition from or to them is missing.", "The lowest plasmon is taken as the first energy at which ε₁ rises through zero with an ε₂ under 2, or under 5 if that zero is sharp. The strongest peak of energy loss can lie far higher. Over 8 eV ε₁ often grazes zero, so the plasmon can be many eV wide, and another zero could have counted. Its energy hasn't been tested against measurement.", "The remaining notes are on the crystal's structure and ground state.", "Er is calculated as trivalent, with its 4f electrons held in the core, so their moment and levels are left out. Its PAW file is pslibrary's, regenerated with an added f projector that was set by agreement with VASP."], "caution": "The crystal's structure or ground state is in some doubt; see the notes after the results.", "values": {"unscreened_plasma_energy_of_free_electrons_eV": 3.66, "lowest_plasmon_eV": 13.66, "interband_onset_eV": null, "reflectance_percent": {"450 nm": 63, "550 nm": 53, "633 nm": 54, "650 nm": 54}, "permittivity_at_633_nm": {"ε1": 14, "ε2": 27}, "interband_ε2": {"0.5 eV": 18, "0.75 eV": 13, "1 eV": 13, "1.25 eV": 16, "1.5 eV": 15, "2 eV": 27, "3 eV": 14, "5 eV": 10}, "colour_CIELAB": {"L*": 79, "a*": 3, "b*": -7, "C*": 8}, "sunlight_absorbed_by_an_opaque_piece_percent": 48, "daylight_through_a_10_nm_film_percent": 16, "absorption_of_a_small_sphere_in_water_um2_per_um3": {"400 to 700 nm": 10, "700 to 1350 nm": 3.5}, "mean_interband_ε2_from_800_to_2500_nm": 14}, "structure": {"cell": {"a": 4.152}, "sites": [["Er", "1a", 0, 0, 0], ["Rh", "3c", 0, 0.5, 0.5], ["B", "1b", 0.5, 0.5, 0.5]], "relaxed_in": "r²SCAN", "starting_structure": "a measured one from the Crystallography Open Database"}, "ground_state": {"method": "r²SCAN", "program": "our DFT code", "energy_above_hull_meV_per_atom": 0, "magnetic_order_without_4f_moments": "ferromagnetic", "kind_of_order_is_decided_in_this_method": false}, "notes_on_the_results": {"notes": ["The mean ε₁ first rises through zero at 0.75 eV, but with an ε₂ of 16 that is too damped to count as a plasmon. The lowest zero that is sharp, or has little loss, is the plasmon at 13.66 eV.", "Up to 8 eV, the mean ε₂ of the transitions between bands has local peaks of 32 at 2.6 eV, 11 at 5.1 eV and 10 at 5.8 eV. It is already over 1 at 0.3 eV, the lowest energy that is looked at, so no onset is given. A clear window, in which it stays under 1 just above the plasmon, is looked for only where the plasmon lies under 5 eV.", "Between 0.5 and 5 eV, a small sphere of it in water absorbs with its most prominent peak at 3.88 eV, where its cross-section for each volume is 43 μm² per μm³ and ε is −0.34 + 8.5i. The sphere's plasmon needs ε₁ near −3.5 and a small ε₂.", "The remaining notes are on the crystal's structure and ground state.", "The magnetic order is undecided, since the lowest states are too close to rank with confidence. DFT often gives a metal weak moments, outside its 4f shells, that the real one lacks, so this one's may not be real."]}, "run_times": {"this_property": ["Our DFT code, r²SCAN single point with independent-particle optics (5 atoms, 1,372 k-points, 43 empty bands, spin-polarised): 1.9 min on 4 vCPUs (AMD EPYC)."]}}